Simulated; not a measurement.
{"formula": "Ba3U2VS9", "space_group": "P-3m1", "property": "phonon spectrum", "method": {"name": "harmonic phonons by finite displacements in r²SCAN+rVV10", "program": "Our DFT code for the forces and phonopy 4.13 for the interpolation, with our own scripts for the force constants and sums", "known_error": "In our tests of r²SCAN, 11 of 136 crystals with a measured structure had an imaginary mode, and in 7 crystals whose lowest mode was at 20i to 73i cm⁻¹, VASP's lay within 9 cm⁻¹ of it."}, "notes": ["The force constants are from frozen waves at 4 distinct wavevectors, on a superlattice that is at least 14 Å across.", "The optical frequencies at Γ are without the shift of the longitudinal modes.", "The zone's boundary is listed only where a wave doubles the cell.", "The dispersion's lines are in the reciprocal axes of the conventional cell, and run from Γ up to the wave that doubles the primitive cell. A point with * is interpolated, which is least sure for the lowest branches, and can make a real mode imaginary. At ζ = 0 the longitudinal modes have their shift for that direction.", "A negative frequency is an imaginary one.", "The vibrations are calculated without spin–orbit coupling, which can shift them with such heavy atoms.", "The remaining notes are on the crystal's structure and ground state.", "A partly filled 5f shell has several states in r²SCAN, and a calculation can end in one that is up to 0.1 eV per atom above the lowest, with another gap and another ranking of the magnetic orders.", "The ground state's moments on uranium are the spins alone, without the orbital moments that spin–orbit coupling brings. The real moments on uranium, and their order, may be quite different, or they may vanish.", "r²SCAN puts the filled 5f levels of uranium too high and the empty ones too low, so the real gap may be much wider than r²SCAN's.", "r²SCAN+rVV10 can choose the wrong magnetic order, or give one to a crystal that really has none."], "caution": "Some of these results are doubtful; see the notes after them.", "values": {"has_imaginary_modes": true, "most_imaginary_frequency_cm-1": -83, "most_imaginary_at": "A", "highest_frequency_cm-1": 430, "optical_frequencies_at_gamma_cm-1": [-49, -40, -40, 6, 22, 22, 44, 48, 48, 50, 50, 53, 53, 55, 56, 108, 114, 114, 134, 134, 140, 141, 141, 144, 167, 167, 168, 186, 186, 201, 210, 210, 224, 320, 320, 360, 360, 371, 375, 375, 407, 413], "highest_longitudinal_frequency_at_gamma_cm-1": 430, "frequencies_at_zone_boundary_cm-1": {"A": [-83, -83, -83, 38, 38, 41, 41, 44, 52, 52, 54, 58, 58, 64, 73, 73, 80, 87, 92, 105, 113, 113, 132, 132, 141, 141, 161, 161, 170, 183, 190, 190, 196, 210, 210, 224, 319, 319, 362, 362, 375, 375, 397, 410, 429], "M": [-74, 38, 40, 47, 48, 48, 51, 52, 54, 61, 62, 71, 73, 76, 82, 82, 86, 95, 111, 114, 120, 126, 131, 133, 138, 144, 150, 156, 159, 162, 172, 185, 202, 210, 213, 219, 322, 351, 357, 362, 374, 378, 396, 398, 408], "L": [-38, 26, 37, 43, 45, 46, 47, 49, 50, 52, 60, 63, 72, 76, 78, 78, 80, 103, 115, 125, 127, 129, 129, 136, 139, 140, 148, 157, 164, 165, 168, 171, 199, 206, 217, 224, 322, 348, 361, 363, 375, 378, 386, 400, 408]}, "dispersion_cm-1": {"(ζ, 0, 0)": {"ζ = 0": [-49, -40, -40, 0, 0, 0, 6, 22, 22, 44, 48, 48, 50, 51, 53, 55, 56, 69, 108, 114, 114, 134, 140, 141, 141, 144, 159, 167, 168, 173, 186, 186, 201, 209, 210, 224, 320, 333, 360, 360, 371, 375, 395, 407, 413], "ζ = 1/4*": [-65, 15, 30, 32, 35, 44, 48, 48, 50, 51, 54, 55, 55, 60, 61, 72, 76, 80, 107, 115, 119, 122, 128, 131, 142, 148, 158, 159, 166, 174, 178, 185, 196, 210, 214, 222, 321, 341, 360, 361, 373, 375, 395, 404, 411], "ζ = 1/2": [-74, 38, 40, 47, 48, 48, 51, 52, 54, 61, 62, 71, 73, 76, 82, 82, 86, 95, 111, 114, 120, 126, 131, 133, 138, 144, 150, 156, 159, 162, 172, 185, 202, 210, 213, 219, 322, 351, 357, 362, 374, 378, 396, 398, 408]}, "(ζ, ζ, 0)": {"ζ = 0": [-49, -40, -40, 0, 0, 0, 6, 22, 22, 44, 48, 48, 50, 51, 53, 55, 56, 69, 108, 114, 114, 134, 140, 141, 141, 144, 159, 167, 168, 173, 186, 186, 201, 209, 210, 224, 320, 333, 360, 360, 371, 375, 395, 407, 413], "ζ = 1/3*": [-10, 9, 9, 37, 45, 45, 45, 50, 50, 54, 57, 57, 70, 70, 73, 106, 106, 109, 113, 126, 126, 127, 129, 129, 136, 136, 136, 161, 162, 162, 183, 183, 191, 212, 212, 216, 320, 354, 354, 372, 372, 378, 395, 395, 408], "ζ = 1/2": [-74, 38, 40, 47, 48, 48, 51, 52, 54, 61, 62, 71, 73, 76, 82, 82, 86, 95, 111, 114, 120, 126, 131, 133, 138, 144, 150, 156, 159, 162, 172, 185, 202, 210, 213, 219, 322, 351, 357, 362, 374, 378, 396, 398, 408]}, "(0, 0, ζ)": {"ζ = 0": [-49, -40, -40, 0, 0, 0, 6, 22, 22, 46, 48, 48, 50, 50, 53, 53, 55, 72, 108, 114, 114, 134, 134, 140, 141, 141, 166, 167, 167, 170, 186, 186, 201, 209, 209, 226, 320, 320, 360, 360, 375, 375, 393, 413, 430], "ζ = 1/4*": [-73, -71, -71, 25, 25, 38, 45, 45, 48, 51, 51, 54, 54, 55, 62, 62, 62, 73, 104, 116, 116, 125, 130, 130, 141, 141, 164, 164, 168, 177, 188, 188, 199, 210, 210, 225, 319, 319, 361, 361, 375, 375, 395, 412, 430], "ζ = 1/2": [-83, -83, -83, 38, 38, 41, 41, 44, 52, 52, 54, 58, 58, 64, 73, 73, 80, 87, 92, 105, 113, 113, 132, 132, 141, 141, 161, 161, 170, 183, 190, 190, 196, 210, 210, 224, 319, 319, 362, 362, 375, 375, 397, 410, 429]}}, "density_of_states": {"bin_width_cm-1": 25, "percent_of_modes": [1, 14, 15, 6, 8, 11, 9, 6, 7, 0, 0, 0, 2, 2, 7, 5, 4, 0], "percent_imaginary": 3.6}, "mean_frequency_cm-1": null, "zero_point_energy_meV_per_atom": null, "vibrational_entropy_J_per_K_mol_atoms": null, "isochoric_heat_capacity_J_per_K_mol_atoms": null}, "structure": {"cell": {"a": 7.104, "c": 8.753}, "sites": [["Ba", "1a", 0, 0, 0], ["Ba", "2d", "1/3", "2/3", 0.337], ["U", "2d", "1/3", "2/3", 0.8147], ["V", "1b", 0, 0, 0.5], ["S", "3e", 0.5, 0, 0], ["S", "6i", 0.1598, 0.8402, 0.6607]], "relaxed_in": "r²SCAN+rVV10", "starting_structure": "a calculated one from the Alexandria database"}, "ground_state": {"method": "r²SCAN+rVV10", "program": "our DFT code", "energy_above_hull_meV_per_atom": 15, "magnetic_order": "antiferromagnetic"}, "notes_on_the_results": {"notes": ["The LO–TO splitting is from Born charges and ε∞ found by perturbation theory in our DFT code with PBEsol+U, on the crystal as relaxed in PBEsol+U, with a U of 4 eV on uranium and 2.4 eV on V, so the longitudinal modes and the highest frequency are less sure than the rest.", "There are imaginary modes at 4 of the 4 wavevectors that were calculated. The lowest calculated mode is 83i cm⁻¹ at A. It has 100% of its kinetic energy on S, and moves the atoms mostly perpendicular to c. S moves furthest. So the crystal would distort at 0 K, unless zero-point motion prevents it. Heat can make such a structure stable, which harmonic phonons can't show.", "The sums over the modes don't count as values, since they need every mode to be real. With every imaginary mode, which is 3.6% of all, taken as a real one of the same size, the sums over the zone give a mean frequency of 161 cm⁻¹, a zero-point energy of 29.9 meV per atom, and at 298 K an entropy of 39.2 and a heat capacity of 23.2 J/(K·mol of atoms). The lowest gap in the spectrum runs from 226 to 319 cm⁻¹.", "The forces are those of its calculated antiferromagnetic order at 0 K."]}, "run_times": {"this_property": ["Our DFT code, r²SCAN+rVV10 single point, 57 runs (spin-polarised): from 43 s (30 atoms, 72 k-points) to 30 min (60 atoms, 36 k-points) on 16 vCPUs, summing to 14 h.", "Our DFT code, PBEsol+U single point, 2 runs (30 atoms, 36 k-points, spin-polarised): 44 to 47 s each on 4 vCPUs (Intel Xeon).", "Our DFT code, PBEsol+U single point, 2 runs (30 atoms, spin-polarised): 13 s (72 k-points) and 32 s (81 k-points) on 16 vCPUs.", "Our DFT code, PBEsol+U search for the lowest filling of the orbitals (30 atoms, 4 k-points, spin-polarised, light settings): 30 s on 4 vCPUs (Intel Xeon).", "Our DFT code, PBEsol+U relaxation (30 atoms, 36 k-points, spin-polarised, 5 steps): 94 s on 16 vCPUs (Intel Xeon).", "Our DFT code, PBEsol+U single point with band energies, 2 runs (30 atoms, 81 k-points, spin-polarised): 30 s (bands at 33 k-points) and 86 s (bands at 50 k-points) on 16 vCPUs.", "Our DFT code, PBEsol+U DFPT permittivity and Born charges with their ground state (30 atoms, 81 k-points, 384-point k-mesh for the field's response in a reduced basis, spin-polarised): 8.2 min on 32 vCPUs (AMD EPYC).", "phonopy, phonon spectrum and thermal properties from given force constants (15 atoms): 7 s on 4 vCPUs (Intel Xeon).", "phonopy, phonon density of states from given force constants (15 atoms): 4 s on 4 vCPUs (Intel Xeon).", "phonopy, phonon dispersion from given force constants (15 atoms): 1 s on 4 vCPUs (Intel Xeon).", "Together these used 222 vCPU-hours."]}}